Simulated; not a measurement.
{"subject": "Segregation of Zr in place of Ti to the (113) twin boundary of TiSi2 (C54)", "series": ["Guests in place of Ti at the (113) twin boundary of TiSi2 (C54), in which the guest changes", "Zr in place of Ti at the grain boundaries of TiSi2 (C54), in which the boundary changes"], "method": "Plane-wave PAW r²SCAN, at a cutoff of 360 eV, with no spin–orbit coupling, zero-point energy or entropy. The periodic cell has 144 sites and one guest for every 0.72 nm² of the boundary, 8.3 Å from its images. Its size is fixed, and its second boundary, whose atoms are held, is 14.3 Å away. The learned potential PET-MAD proposed forms at the boundary from 43 starts. r²SCAN relaxed 7 of those forms, mostly the likeliest to be lowest. The perfect crystal, in a cell of 96 sites, was searched likewise. Throughout, the perfect crystal included, the guest replaces one Ti atom. It may prefer another sort of site, which isn't compared here. A guest beside a vacancy wasn't tried, and a large one may lie lower there. Relaxations ran to 0.015 eV/Å, looser than the program's default, on 5 k-points with a Gaussian smearing of 0.25 eV. Each energy is a single point on 28 k-points, at a smearing of 0.15 eV, with a search for lower electronic states, extrapolated to no smearing. In those the program solves a few k-points and interpolates to the rest, which isn't its default, and the search's trials take a coarser mesh. The other cells' meshes are about as dense. The other methods are such single points on r²SCAN's lowest structures, scaled to their own volume of TiSi2: PBEsol (330 eV, lengths × 0.996) and RPBE (330 eV, lengths × 1.0114). Neighbours are an element's atoms up to 1.25 times as far as its nearest. A segregation energy is a form's energy less that of the guest's lowest form in the perfect crystal, so a negative one means that the boundary binds it. Whether the guest would dissolve or precipitate isn't tested.", "known_errors": "In our tests on 6 cases in conducting compounds, twice the area moved the lowest segregation energy by 0.03 eV on average (3% of the mean size, and at most 0.05 eV), and the change in the work of separation by 0.02 eV on average (2% of the mean size, and at most 0.03 eV). Harder searches on other potentials found a form over 0.05 eV lower, in the bulk or at the boundary, in 1 of 20 random cases, and on the faces in 1 of 20. The wider cells were of NiAl, RuAl and TiN, the searches were in those, ZrN and TaN, and neither had a silicide or an antisite.", "lab_check": "Too few measurements could be compared to pass or fail our segregation energies in conducting compounds. Against the only one, a loosely measured free energy in NiAl, r²SCAN bound the guest too strongly, by 438% of the measured size.", "clean_boundary": {"method": "r²SCAN", "crystal": "C54", "disorientation_deg": 68.98, "energy_J_m2": 1.369, "excess_volume_A": 0.21, "work_of_separation_J_m2": 2.84, "roomiest_hole_radius_A": 2.13, "roomiest_hole_radius_in_the_bulk_A": 1.74, "repeat_in_coincidence_cells": 1, "found_by": "A search of 7,218 trials on interatomic potentials, ranked by the learned PET-MAD, varied the grains' slide, the boundary's number of atoms and its repeat, at the crystal's composition. r²SCAN relaxed the lowest candidates, and this is the lowest of those that ended soundly, or the simplest that ties with it. Another form lies within 3% of its energy."}, "in_the_perfect_crystal": [{"form": "in place of Ti", "r²SCAN": {"site_without_the_guest": {"neighbours": "10 Si at a mean 2.67 Å and 4 Ti at a mean 3.19 Å", "Voronoi_volume_A3": 14.0}, "guest_to_neighbours_A": {"Si": [2.62, 2.62, 2.62, 2.62, 2.79, 2.79, 2.79, 2.79, 2.84, 2.85], "Ti": [3.19, 3.19, 3.2, 3.2]}, "guest_Voronoi_volume_A3": 15.0, "largest_move_of_the_host_A": 0.08, "guest_Bader_charge_e": 1.29}}], "at_the_boundary": [{"form": "in place of Ti, 0.5 Å from the plane", "such_places_per_nm2": 2.79, "r²SCAN": {"site_without_the_guest": {"neighbours": "10 Si at a mean 2.72 Å and 4 Ti at a mean 3.29 Å", "Voronoi_volume_A3": 15.3}, "guest_to_neighbours_A": {"Si": [2.64, 2.68, 2.72, 2.73, 2.75, 2.8, 2.81, 2.86, 2.94, 2.96], "Ti": [3.28, 3.28, 3.33, 3.35]}, "guest_Voronoi_volume_A3": 16.5, "largest_move_of_the_host_A": 0.16, "guest_Bader_charge_e": 1.37, "segregation_energy_eV": -0.44}}, {"form": "in place of Ti, 1.3 Å from the plane (the roomiest site)", "such_places_per_nm2": 2.79, "r²SCAN": {"site_without_the_guest": {"neighbours": "8 Si at a mean 2.66 Å and 5 Ti at a mean 3.24 Å", "Voronoi_volume_A3": 15.9}, "guest_to_neighbours_A": {"Si": [2.62, 2.66, 2.66, 2.69, 2.7, 2.89, 2.93, 3.0, 3.17, 3.26], "Ti": [3.13, 3.18, 3.22, 3.24, 3.44]}, "guest_Voronoi_volume_A3": 16.9, "largest_move_of_the_host_A": 0.15, "guest_Bader_charge_e": 1.33, "segregation_energy_eV": -0.39}}, {"form": "in place of Ti, 1.2 Å from the plane", "such_places_per_nm2": 2.79, "r²SCAN": {"site_without_the_guest": {"neighbours": "8 Si at a mean 2.63 Å and 4 Ti at a mean 3.24 Å", "Voronoi_volume_A3": 15.1}, "guest_to_neighbours_A": {"Si": [2.62, 2.63, 2.74, 2.78, 2.79, 2.8, 2.85, 3.01, 3.05], "Ti": [3.17, 3.25, 3.36, 3.46, 3.71]}, "guest_Voronoi_volume_A3": 17.3, "largest_move_of_the_host_A": 0.4, "guest_Bader_charge_e": 1.35, "segregation_energy_eV": -0.33}}, {"form": "in place of Ti, 2.0 Å from the plane", "such_places_per_nm2": 2.79, "r²SCAN": {"site_without_the_guest": {"neighbours": "10 Si at a mean 2.67 Å and 3 Ti at a mean 3.16 Å", "Voronoi_volume_A3": 14.3}, "guest_to_neighbours_A": {"Si": [2.55, 2.64, 2.65, 2.67, 2.7, 2.77, 2.78, 2.84, 2.85, 2.97], "Ti": [3.1, 3.15, 3.28]}, "guest_Voronoi_volume_A3": 15.3, "largest_move_of_the_host_A": 0.13, "guest_Bader_charge_e": 1.28, "segregation_energy_eV": -0.07}}, {"form": "in place of Ti, 2.9 Å from the plane (the tightest site)", "such_places_per_nm2": 2.79, "r²SCAN": {"site_without_the_guest": {"neighbours": "10 Si at a mean 2.65 Å and 4 Ti at a mean 3.19 Å", "Voronoi_volume_A3": 13.8}, "guest_to_neighbours_A": {"Si": [2.55, 2.66, 2.66, 2.69, 2.77, 2.77, 2.79, 2.81, 2.82, 2.83], "Ti": [3.13, 3.15, 3.23, 3.29]}, "guest_Voronoi_volume_A3": 15.0, "largest_move_of_the_host_A": 0.22, "guest_Bader_charge_e": 1.3, "segregation_energy_eV": 0.0}}, {"form": "in place of Ti, 3.5 Å from the plane", "such_places_per_nm2": 2.79, "r²SCAN": {"site_without_the_guest": {"neighbours": "10 Si at a mean 2.67 Å and 4 Ti at a mean 3.21 Å", "Voronoi_volume_A3": 14.0}, "guest_to_neighbours_A": {"Si": [2.55, 2.6, 2.63, 2.65, 2.79, 2.81, 2.83, 2.84, 2.84, 2.88], "Ti": [3.16, 3.2, 3.27, 3.27]}, "guest_Voronoi_volume_A3": 15.1, "largest_move_of_the_host_A": 0.16, "guest_Bader_charge_e": 1.29, "segregation_energy_eV": 0.02}}], "lowest_form": {"segregation_energy_eV": {"r²SCAN": -0.44, "PBEsol": -0.38, "RPBE": -0.36}, "agreement": "The methods agree on the sign. In r²SCAN, PBEsol and RPBE the boundary binds the guest. They span 0.08 eV, or 18% of the largest."}, "cohesion": {"method": "The cell is parted at a weak cut, though not the weakest, by 13 Å of vacuum, with a dipole correction, and relaxed. The change in the work of separation is the guest's energy on the faces less that in its lowest form at the boundary (Rice and Wang's measure), so a positive one strengthens it and a negative one embrittles it. This is ideal brittle parting, with no plasticity, and it matters only as far as the guest gathers there. r²SCAN relaxed 9 of the potential's forms on the faces.", "lab_check": "Too few measurements could be compared to pass or fail our changes to cohesion in conducting compounds. r²SCAN had the right sign for 0 of 2 guests that mechanical tests find to strengthen NiAl's boundaries, or for 2 of 2 with the guest left where the cut finds it. No other compound was checked.", "doubts": ["Some of these results are doubtful; see the notes after them."], "with_the_guest_in_its_lowest_form_on_or_just_under_either_face": {"form": "in place of Ti, 0.3 Å beneath the outermost plane of a face that ends in Si, though open to the vacuum", "r²SCAN": {"site_without_the_guest": {"neighbours": "6 Si at a mean 2.63 Å and 2 Ti at a mean 3.12 Å"}, "guest_to_neighbours_A": {"Si": [2.61, 2.67, 2.7, 2.73, 2.82, 2.94], "Ti": [3.15, 3.32]}, "largest_move_of_the_host_A": 0.16, "guest_Bader_charge_e": 1.34, "change_in_work_function_eV": -0.25, "segregation_energy_eV": -0.71}, "change_in_work_of_separation_eV_per_guest": {"r²SCAN": -0.27, "PBEsol": -0.31, "RPBE": -0.18}, "at_this_coverage": {"r²SCAN": {"J_m2": -0.06, "percent_of_the_clean_work": -2.1}}, "agreement": "The methods agree on the sign. In r²SCAN, PBEsol and RPBE it lowers the work of this parting, which may not be the easiest. They span 0.13 eV, or 42% of the largest."}, "with_the_guest_left_where_that_cut_finds_it": "the same form", "notes_on_the_results": {"doubts": ["So its faces are metastable, and the value of a guest that disturbs them is unsure by up to about 0.5 eV."]}}, "structure": {"about": "The lowest form at the boundary, relaxed in r²SCAN, in Å, from the guest outwards. The boundary is normal to z.", "cell": [[9.515, 0.0, 0.0], [3.6, 7.522, 0.0], [0.0, 0.0, 28.52]], "atoms": "Zr 0.00 0.00 0.00; Si 0.04 2.27 1.35; Si 1.28 1.88 -1.43; Si 0.05 0.07 2.72; Si -1.29 0.85 -2.25; Si 0.02 -2.21 1.64; Si -2.31 -1.09 -1.15; Si -0.05 -2.18 -1.77; Si 2.38 -1.12 1.14; Si -2.48 -1.12 1.13; Si 2.50 -1.09 -1.14; Ti -2.35 1.31 1.87; Ti 1.13 -0.34 -3.06; Ti 2.41 1.31 1.89; Ti -1.22 3.04 -0.72; Si -3.49 1.81 -1.30; Si 3.52 0.85 -2.19; Si 2.34 -3.52 0.00; Si -2.44 -3.50 0.00; Si -1.22 -1.51 -3.86; Si 2.35 -1.01 3.55; Si -2.40 -0.99 3.54; Si 1.12 2.02 -3.98; Si -1.14 3.03 3.31; Si 1.22 1.87 4.06; Si -1.19 3.12 -3.26; Ti 3.52 3.07 -0.71; Ti 2.33 -3.31 -2.44; Ti 4.73 0.00 0.01; Ti 0.01 -2.13 4.24; Ti -2.29 -3.35 2.49; Ti -3.64 -0.34 -3.06; Ti -2.44 -3.29 -2.47; Ti 2.47 -3.37 2.48; Ti -1.23 0.86 -4.79; Ti -1.15 0.77 4.85; Si 1.09 -2.60 -4.59; Si -4.71 0.06 2.66; Si 3.55 -1.52 -3.82; Si 4.80 2.22 1.30; Si -4.78 -2.20 1.53; Si -4.79 -2.15 -1.65; Si -3.54 1.86 4.04; Si 1.17 -0.29 -5.59; Si -3.64 2.01 -3.97; Si 3.57 3.11 -3.26; Si 3.63 3.03 3.29; Si 1.22 -0.39 5.66; Ti 3.53 0.85 -4.77; Ti 3.61 0.76 4.84; Si -3.67 -2.60 -4.60; Si -2.34 -3.31 5.03; Si 2.42 -3.31 5.03; Si -1.28 -1.40 -6.36; Si -3.59 -0.29 -5.60; Si -1.21 -1.50 6.38; Si -3.54 -0.39 5.66; Ti -1.26 -3.75 -5.39; Ti -4.75 -2.12 4.20; Si -0.01 2.62 -6.16; Si -1.18 3.12 5.81; Ti 1.21 1.98 6.59; Si 3.47 -1.40 -6.34; Si 2.31 1.51 -6.91; Si 3.55 -1.50 6.37; Si 3.57 3.11 5.80; Si -2.46 1.52 -6.92; Si -1.15 0.82 7.39; Ti 1.12 -2.55 -7.13; Ti -0.05 0.36 -7.71; Ti 1.19 -2.65 7.16; Ti -3.55 1.97 6.58; Si 4.75 2.61 -6.15; Si 1.16 -0.29 8.15; Si 3.60 0.81 7.38; Ti -3.64 -2.55 -7.14; Ti -3.57 -2.64 7.16; Si -1.23 -3.70 -7.92; Si 2.34 -0.79 -8.49; Si -2.42 -0.78 -8.50; Ti -6.02 -3.75 -5.38; Si -3.60 -0.29 8.15; Ti 4.70 0.35 -7.72; Si -0.06 2.72 -8.64; Si -2.32 3.73 7.95; Si -0.02 2.62 8.71; Ti -1.19 -1.44 8.92; Si 2.44 3.73 7.95; Si -0.11 -1.88 -9.26; Ti 3.57 -1.44 8.92; Ti 2.30 1.56 -9.46; Ti -2.45 1.56 -9.46; Ti 2.38 1.48 9.52; Ti -2.38 1.48 9.52; Si 1.21 -2.60 9.70; Si 4.70 2.72 -8.64; Si 4.74 2.61 8.70; Si -0.06 0.48 -10.25; Si 0.02 0.31 10.33; Si -5.99 -3.69 -7.92; Si -4.86 -1.88 -9.27; Si -3.55 -2.60 9.70; Ti 2.31 -3.06 -10.09; Ti -2.45 -3.06 -10.09; Si -1.25 -3.68 10.46; Si 2.30 -0.70 -11.00; Si 4.70 0.48 -10.25; Si -2.46 -0.70 -11.00; Si 2.33 -0.79 11.03; Si -1.20 3.33 -10.74; Si -2.43 -0.79 11.04; Si 4.78 0.31 10.33; Ti 0.02 2.66 11.23; Si 3.56 3.33 -10.74; Si 1.12 2.27 -11.62; Ti -0.14 -1.83 -11.79; Ti -0.02 -1.89 11.84; Si -3.64 2.27 -11.62; Si -2.37 1.47 12.08; Si 2.39 1.47 12.08; Ti 4.78 2.66 11.23; Ti -1.25 1.02 -12.43; Si -6.01 -3.68 10.46; Ti -4.90 -1.83 -11.79; Ti -4.78 -1.89 11.84; Ti 3.51 1.02 -12.43; Si -0.13 0.51 12.98; Si 1.10 0.12 -12.96; Si 2.33 -3.06 12.63; Si -2.43 -3.06 12.63; Si 2.34 -2.99 -12.77; Si -2.42 -2.99 -12.77; Si -3.65 0.12 -12.96; Si -1.14 3.44 -13.13; Si -1.34 3.39 13.13; Si 4.62 0.51 12.98; Ti 2.37 -0.73 13.57; Ti -2.39 -0.73 13.57; Si 3.41 3.39 13.13; Si 3.62 3.44 -13.13; Si -0.04 -1.68 -14.25; Ti 1.17 2.32 -14.25; Ti -3.59 2.32 -14.25; Si -4.80 -1.68 -14.25"}, "run_times": ["relaxations with the learned potential PET-MAD, which propose the guest's sites, 3 runs (96 to 144 atoms): 47 to 270 s each on 16 vCPUs (AMD EPYC, Intel Xeon).", "r²SCAN relaxation, 27 runs (96 to 144 atoms): 70 to 539 s each on 8 vCPUs (AMD EPYC, AMD EPYC 9755, Intel Xeon).", "r²SCAN single point, with a search for lower electronic states, in the DFT code, 2 runs (96 atoms): 244 to 284 s each on 8 vCPUs (AMD EPYC).", "PBEsol stresses of the perfect crystal, for its lattice, in the DFT code (6 atoms): 76 s on 16 vCPUs (AMD EPYC).", "PBEsol single point, with a search for lower electronic states, in the DFT code, 2 runs (96 atoms): 163 to 220 s each on 8 vCPUs (AMD EPYC, AMD EPYC 9755).", "RPBE stresses of the perfect crystal, for its lattice, in the DFT code (6 atoms): 59 s on 16 vCPUs (AMD EPYC).", "RPBE single point, with a search for lower electronic states, in the DFT code, 2 runs (96 atoms): 164 s each on 8 vCPUs (AMD EPYC 9755, Intel Xeon).", "r²SCAN single point, with a search for lower electronic states, in the DFT code (144 atoms): 31 s on one H200.", "r²SCAN single point, with a search for lower electronic states, in the DFT code, 6 runs (144 atoms): 313 to 724 s each on 16 vCPUs (AMD EPYC, Intel Xeon).", "PBEsol single point, with a search for lower electronic states, in the DFT code (144 atoms): 156 s on 16 vCPUs (AMD EPYC).", "PBEsol single point, with a search for lower electronic states, in the DFT code (144 atoms): 20 s on one H200.", "RPBE single point, with a search for lower electronic states, in the DFT code (144 atoms): 213 s on 16 vCPUs (AMD EPYC).", "RPBE single point, with a search for lower electronic states, in the DFT code, 2 runs (144 atoms): 18 to 22 s each on one H200.", "r²SCAN single point, with a search for lower electronic states, in the DFT code, 4 runs (144 atoms): 52 to 60 s each on one H100.", "PBEsol single point, with a search for lower electronic states, in the DFT code, 2 runs (144 atoms): 24 to 32 s each on one H100.", "RPBE single point, with a search for lower electronic states, in the DFT code (144 atoms): 28 s on one H100."]}